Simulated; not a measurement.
{"material": "Al₀.₁₈₇₅Ga₀.₈₁₂₅N/In₀.₁₈₇₅Al₀.₆₈₇₅Ga₀.₁₂₅N on GaN(0001)", "family": "junctions of wurtzite nitrides and oxides", "design": {"substrate": "GaN", "face": "0001", "first": "Al0.1875Ga0.8125N", "second": "In0.1875Al0.6875Ga0.125N"}, "junction": "Al₀.₁₈₇₅Ga₀.₈₁₂₅N/In₀.₁₈₇₅Al₀.₆₈₇₅Ga₀.₁₂₅N on GaN(0001)", "substrate": "GaN", "face": "0001", "method": "VASP. Each layer is strained to the substrate's lattice and relaxed in r²SCAN+rVV10. Its band edges are HSE06's, plus the shift that spin–orbit coupling gives the valence edge in r²SCAN. A superlattice of the two, relaxed in r²SCAN, lines them up. An alloy's conduction edge is the centre of its lowest unfolded valley.", "check_against_measurements": {"summary": "Against ten measured wurtzite junctions, all with GaN or ZnO as one side, changes in the barrier for holes were worse than predicting none. That comes from ScAlN on GaN, which missed a second-hand value (Jin et al., 2020, as quoted by Lonergan et al., 2026) by 0.79 eV. Our DFT code gives the same barrier within 0.01, and the cause is unchecked. Scandium was left out of these rules after that was seen. The other nine missed by 0.07 on average, where their measured barriers average only 0.11 and none is over 0.25, so they miss the bar too. Of four barriers for electrons, two came out at about half the measured value, and one at over twice it. Larger barriers are unchecked, and the gaps weren't scored.", "properties": {"barrier for electrons": {"bar": "missed, with only four measured junctions against the six needed, which were 0.18 eV off on barriers that average 0.33", "least_change_taken_as_resolved": "0.35 eV"}, "barrier for holes": {"bar": "missed, with an error in a change of 0.25 eV, or 0.09 without one junction with scandium, where predicting no change has 0.17 and the bar is half of that", "least_change_taken_as_resolved": "0.35 eV"}}, "failed": {"barrier for holes, counting one junction with scandium, which was then left out of the family": "an error in a change of 0.25 eV, against a bar of 0.09 and 0.17 for predicting no change"}}, "limits": "The atoms are at rest and the interfaces abrupt. Each layer is taken as coherent and uniform, whether or not it could be grown so. This method's gaps are mostly too small, by up to about 0.3 eV in cubic III–V compounds, 0.5 in cubic II–VI ones and 0.9 in ZnO, so it can close a narrow gap that is really open. On this polar face the layers' polarisation gives them fields. The barriers are the steps at the interfaces, without those. An alloy's small cell can split its top valence bands without any strain, which lifts its valence edge. The small cell also mixes the valleys, so the conduction edge can lie 0.3 eV above the cell's lowest level, and is then uncertain by about 0.1. The line-up is the mean over two cuts of the alloy's cell, of which the first is shown.", "definition": "A barrier is the step in energy that a carrier meets in passing from the first layer into the second, as the mean of the superlattice's two interfaces. For electrons it is the second layer's conduction edge less the first's, and for holes the first layer's valence edge less the second's.", "barriers_eV": {"HSE06": {"electrons": 0.022, "holes": 0.183}, "HSE06 with spin–orbit coupling": {"electrons": 0.022, "holes": 0.187}}, "alignment_as_calculated": "of type I, with both carriers in the first layer, though its smaller barrier is near enough to zero for the method's error to change the type", "fields_along_0001_in_the_superlattices_layers_MV_per_cm": [-0.5, 0.9], "first_layer": {"material": "Al0.1875Ga0.8125N", "cell": "one special quasirandom structure of 32 atoms", "unstrained_a_by_Vegards_law_A": 3.167, "mean_strain_in_plane_percent": 0.47, "strain_along_growth_axis_percent": -0.15, "mean_tensile_stress_in_plane_GPa": 2.3, "mean_bond_lengths_A": {"Al–N": 1.901, "Ga–N": 1.951}, "band_gap_eV": {"HSE06": 3.575, "HSE06 with spin–orbit coupling": 3.572}, "HSE06_valleys_above_conduction_edge_eV": {"Γ": [0.0], "U": [1.95, 1.97, 1.95], "K": [2.77], "M": [2.78, 2.81, 2.78]}, "r2SCAN_splitting_of_top_two_valence_bands_by_strain_and_the_cells_low_symmetry_eV": 0.005, "structure_before_relaxing": {"cell_A": [[6.364, 0.0, 0.0], [-3.182, 5.511, 0.0], [0.0, 0.0, 10.255]], "symbols": ["Al", "N", "Ga", "N", "Ga", "N", "Ga", "N", "Ga", "N", "Ga", "N", "Ga", "N", "Ga", "N", "Al", "N", "Ga", "N", "Ga", "N", "Ga", "N", "Ga", "N", "Al", "N", "Ga", "N", "Ga", "N"], "positions_A": [[0.0, 1.837, 1.282], [0.0, 1.837, 3.205], [1.591, 0.919, 3.846], [1.591, 0.919, 0.641], [0.0, 1.837, 6.409], [0.0, 1.837, 8.332], [1.591, 0.919, 8.973], [1.591, 0.919, 5.768], [-1.591, 4.593, 1.282], [-1.591, 4.593, 3.205], [0.0, 3.674, 3.846], [0.0, 3.674, 0.641], [-1.591, 4.593, 6.409], [-1.591, 4.593, 8.332], [0.0, 3.674, 8.973], [0.0, 3.674, 5.768], [3.182, 1.837, 1.282], [3.182, 1.837, 3.205], [4.773, 0.919, 3.846], [4.773, 0.919, 0.641], [3.182, 1.837, 6.409], [3.182, 1.837, 8.332], [4.773, 0.919, 8.973], [4.773, 0.919, 5.768], [1.591, 4.593, 1.282], [1.591, 4.593, 3.205], [3.182, 3.674, 3.846], [3.182, 3.674, 0.641], [1.591, 4.593, 6.409], [1.591, 4.593, 8.332], [3.182, 3.674, 8.973], [3.182, 3.674, 5.768]]}, "structure_after_relaxing": {"cell_A": [[6.364, 0.0, 0.0], [-3.182, 5.511, 0.0], [0.0, 0.0, 10.269]], "symbols": ["Al", "N", "Ga", "N", "Ga", "N", "Ga", "N", "Ga", "N", "Ga", "N", "Ga", "N", "Ga", "N", "Al", "N", "Ga", "N", "Ga", "N", "Ga", "N", "Ga", "N", "Al", "N", "Ga", "N", "Ga", "N"], "positions_A": [[-0.0, 1.835, 1.272], [-0.0, 1.837, 3.161], [1.592, 0.925, 3.822], [1.594, 0.958, 0.695], [0.0, 1.835, 6.41], [-0.0, 1.834, 8.36], [1.593, 0.921, 8.998], [1.591, 0.921, 5.773], [-1.593, 4.591, 1.283], [-1.626, 4.573, 3.236], [-0.0, 3.668, 3.833], [0.0, 3.636, 0.672], [-1.598, 4.591, 6.399], [-1.593, 4.596, 8.357], [-0.0, 3.674, 8.986], [0.0, 3.672, 5.783], [3.182, 1.838, 1.283], [3.182, 1.879, 3.182], [4.772, 0.925, 3.822], [4.77, 0.958, 0.695], [3.182, 1.842, 6.401], [3.182, 1.837, 8.351], [4.771, 0.921, 8.998], [4.773, 0.921, 5.773], [1.593, 4.591, 1.283], [1.626, 4.573, 3.236], [3.182, 3.668, 3.828], [3.182, 3.633, 0.667], [1.598, 4.591, 6.399], [1.593, 4.596, 8.357], [3.182, 3.672, 8.988], [3.182, 3.671, 5.726]]}}, "second_layer": {"material": "In0.1875Al0.6875Ga0.125N", "cell": "one special quasirandom structure of 32 atoms", "unstrained_a_by_Vegards_law_A": 3.194, "mean_strain_in_plane_percent": -0.38, "strain_along_growth_axis_percent": 0.44, "mean_tensile_stress_in_plane_GPa": -1.5, "mean_bond_lengths_A": {"Al–N": 1.905, "Ga–N": 1.957, "In–N": 2.097}, "band_gap_eV": {"HSE06": 3.78, "HSE06 with spin–orbit coupling": 3.781}, "HSE06_valleys_above_conduction_edge_eV": {"Γ": [0.0], "U": [1.76, 1.76, 1.77], "K": [2.24], "M": [2.65, 2.6, 2.63]}, "r2SCAN_splitting_of_top_two_valence_bands_by_strain_and_the_cells_low_symmetry_eV": 0.099, "structure_before_relaxing": {"cell_A": [[6.364, 0.0, 0.0], [-3.182, 5.511, 0.0], [0.0, 0.0, 10.295]], "symbols": ["Al", "N", "In", "N", "Al", "N", "Al", "N", "In", "N", "Al", "N", "Ga", "N", "Al", "N", "Al", "N", "Al", "N", "In", "N", "Al", "N", "Al", "N", "Al", "N", "Ga", "N", "Al", "N"], "positions_A": [[0.0, 1.837, 1.287], [0.0, 1.837, 3.217], [1.591, 0.919, 3.861], [1.591, 0.919, 0.643], [0.0, 1.837, 6.435], [0.0, 1.837, 8.365], [1.591, 0.919, 9.008], [1.591, 0.919, 5.791], [-1.591, 4.593, 1.287], [-1.591, 4.593, 3.217], [0.0, 3.674, 3.861], [0.0, 3.674, 0.643], [-1.591, 4.593, 6.435], [-1.591, 4.593, 8.365], [0.0, 3.674, 9.008], [0.0, 3.674, 5.791], [3.182, 1.837, 1.287], [3.182, 1.837, 3.217], [4.773, 0.919, 3.861], [4.773, 0.919, 0.643], [3.182, 1.837, 6.435], [3.182, 1.837, 8.365], [4.773, 0.919, 9.008], [4.773, 0.919, 5.791], [1.591, 4.593, 1.287], [1.591, 4.593, 3.217], [3.182, 3.674, 3.861], [3.182, 3.674, 0.643], [1.591, 4.593, 6.435], [1.591, 4.593, 8.365], [3.182, 3.674, 9.008], [3.182, 3.674, 5.791]]}, "structure_after_relaxing": {"cell_A": [[6.364, 0.0, 0.0], [-3.182, 5.511, 0.0], [0.0, 0.0, 10.317]], "symbols": ["Al", "N", "In", "N", "Al", "N", "Al", "N", "In", "N", "Al", "N", "Ga", "N", "Al", "N", "Al", "N", "Al", "N", "In", "N", "Al", "N", "Al", "N", "Al", "N", "Ga", "N", "Al", "N"], "positions_A": [[-0.007, 1.861, 1.23], [-0.119, 1.933, 3.116], [1.577, 0.954, 3.88], [1.576, 1.062, 0.615], [-0.021, 1.824, 6.487], [-0.037, 1.832, 8.403], [1.563, 0.935, 9.035], [1.476, 0.882, 5.99], [-1.575, 4.575, 1.256], [-1.576, 4.452, 3.359], [0.009, 3.656, 3.874], [0.141, 3.606, 0.552], [-1.6, 4.559, 6.485], [-1.605, 4.578, 8.491], [0.017, 3.661, 8.994], [0.012, 3.614, 5.81], [3.182, 1.856, 1.22], [3.303, 1.916, 3.137], [4.791, 0.93, 3.766], [4.78, 0.903, 0.669], [3.242, 1.838, 6.502], [3.19, 1.833, 8.616], [4.78, 0.905, 9.082], [4.92, 0.887, 5.676], [1.582, 4.579, 1.27], [1.579, 4.587, 3.205], [3.175, 3.677, 3.826], [3.044, 3.624, 0.608], [1.602, 4.606, 6.423], [1.589, 4.607, 8.408], [3.148, 3.678, 9.058], [3.174, 3.769, 5.712]]}}, "superlattice_before_relaxing": {"cell_A": [[6.364, 0.0, 0.0], [-3.182, 5.511, 0.0], [0.0, 0.0, 30.879]], "symbols": ["Al", "N", "Ga", "N", "Ga", "N", "Ga", "N", "Ga", "N", "Ga", "N", "Ga", "N", "Ga", "N", "Al", "N", "Ga", "N", "Ga", "N", "Ga", "N", "Ga", "N", "Al", "N", "Ga", "N", "Ga", "N", "Al", "N", "Ga", "N", "Ga", "N", "Ga", "N", "Al", "N", "Ga", "N", "Ga", "N", "Al", "N", "Al", "N", "In", "N", "Al", "N", "Al", "N", "In", "N", "Al", "N", "Ga", "N", "Al", "N", "Al", "N", "Al", "N", "In", "N", "Al", "N", "Al", "N", "Al", "N", "Ga", "N", "Al", "N", "Al", "N", "In", "N", "In", "N", "Al", "N", "Al", "N", "Al", "N", "Al", "N", "Al", "N"], "positions_A": [[-0.0, 1.835, 1.272], [-0.0, 1.837, 3.161], [1.592, 0.925, 3.822], [1.594, 0.958, 0.695], [0.0, 1.835, 6.41], [-0.0, 1.834, 8.36], [1.593, 0.921, 8.998], [1.591, 0.921, 5.773], [-1.593, 4.591, 1.283], [-1.626, 4.573, 3.236], [-0.0, 3.668, 3.833], [0.0, 3.636, 0.672], [-1.598, 4.591, 6.399], [-1.593, 4.596, 8.357], [-0.0, 3.674, 8.986], [-0.0, 3.672, 5.783], [3.182, 1.838, 1.283], [3.182, 1.879, 3.182], [4.772, 0.925, 3.822], [4.77, 0.958, 0.695], [3.182, 1.842, 6.401], [3.182, 1.837, 8.351], [4.771, 0.921, 8.998], [4.773, 0.921, 5.773], [1.593, 4.591, 1.283], [1.626, 4.573, 3.236], [3.182, 3.668, 3.828], [3.182, 3.633, 0.667], [1.598, 4.591, 6.399], [1.593, 4.596, 8.357], [3.182, 3.672, 8.988], [3.182, 3.671, 5.726], [-0.0, 1.835, 11.54], [-0.0, 1.837, 13.43], [1.592, 0.925, 14.09], [1.594, 0.958, 10.963], [-1.593, 4.591, 11.552], [-1.626, 4.573, 13.505], [-0.0, 3.668, 14.102], [0.0, 3.636, 10.941], [3.182, 1.838, 11.552], [3.182, 1.879, 13.45], [4.772, 0.925, 14.09], [4.77, 0.958, 10.963], [1.593, 4.591, 11.552], [1.626, 4.573, 13.505], [3.182, 3.668, 14.097], [3.182, 3.633, 10.936], [-0.007, 1.861, 16.633], [-0.119, 1.933, 18.519], [1.577, 0.954, 19.283], [1.576, 1.062, 16.018], [-0.021, 1.824, 21.89], [-0.037, 1.832, 23.806], [1.563, 0.935, 24.438], [1.476, 0.882, 21.393], [-1.575, 4.575, 16.659], [-1.576, 4.452, 18.762], [0.009, 3.656, 19.277], [0.141, 3.606, 15.955], [-1.6, 4.559, 21.888], [-1.605, 4.578, 23.894], [0.017, 3.661, 24.397], [0.012, 3.614, 21.213], [3.182, 1.856, 16.623], [3.303, 1.916, 18.54], [4.791, 0.93, 19.169], [4.78, 0.903, 16.072], [3.242, 1.838, 21.905], [3.19, 1.833, 24.019], [4.78, 0.905, 24.485], [4.92, 0.887, 21.079], [1.582, 4.579, 16.673], [1.579, 4.587, 18.608], [3.175, 3.677, 19.229], [3.044, 3.624, 16.011], [1.602, 4.606, 21.826], [1.589, 4.607, 23.811], [3.148, 3.678, 24.461], [3.174, 3.769, 21.115], [-0.007, 1.861, 26.95], [-0.119, 1.933, 28.836], [1.577, 0.954, 29.6], [1.576, 1.062, 26.335], [-1.575, 4.575, 26.976], [-1.576, 4.452, 29.079], [0.009, 3.656, 29.594], [0.141, 3.606, 26.272], [3.182, 1.856, 26.94], [3.303, 1.916, 28.857], [4.791, 0.93, 29.486], [4.78, 0.903, 26.389], [1.582, 4.579, 26.99], [1.579, 4.587, 28.925], [3.175, 3.677, 29.546], [3.044, 3.624, 26.328]]}, "superlattice_after_relaxing": {"cell_A": [[6.364, 0.0, 0.0], [-3.182, 5.511, 0.0], [0.0, 0.0, 30.879]], "symbols": ["Al", "N", "Ga", "N", "Ga", "N", "Ga", "N", "Ga", "N", "Ga", "N", "Ga", "N", "Ga", "N", "Al", "N", "Ga", "N", "Ga", "N", "Ga", "N", "Ga", "N", "Al", "N", "Ga", "N", "Ga", "N", "Al", "N", "Ga", "N", "Ga", "N", "Ga", "N", "Al", "N", "Ga", "N", "Ga", "N", "Al", "N", "Al", "N", "In", "N", "Al", "N", "Al", "N", "In", "N", "Al", "N", "Ga", "N", "Al", "N", "Al", "N", "Al", "N", "In", "N", "Al", "N", "Al", "N", "Al", "N", "Ga", "N", "Al", "N", "Al", "N", "In", "N", "In", "N", "Al", "N", "Al", "N", "Al", "N", "Al", "N", "Al", "N"], "positions_A": [[-0.028, 1.83, 1.277], [-0.024, 1.837, 3.16], [1.585, 0.918, 3.781], [1.584, 0.949, 0.841], [0.001, 1.833, 6.393], [0.004, 1.836, 8.349], [1.595, 0.921, 8.991], [1.588, 0.918, 5.746], [-1.604, 4.549, 1.261], [-1.633, 4.554, 3.219], [-0.004, 3.667, 3.817], [0.005, 3.61, 0.61], [-1.6, 4.591, 6.379], [-1.591, 4.597, 8.344], [-0.001, 3.675, 8.981], [-0.0, 3.672, 5.77], [3.192, 1.834, 1.286], [3.192, 1.879, 3.179], [4.765, 0.914, 3.82], [4.761, 0.956, 0.588], [3.175, 1.84, 6.381], [3.181, 1.839, 8.338], [4.773, 0.925, 8.982], [4.77, 0.915, 5.77], [1.586, 4.587, 1.232], [1.621, 4.57, 3.199], [3.175, 3.665, 3.815], [3.157, 3.606, 0.594], [1.595, 4.587, 6.394], [1.595, 4.594, 8.354], [3.187, 3.673, 8.981], [3.176, 3.672, 5.713], [0.003, 1.836, 11.529], [0.002, 1.834, 13.418], [1.602, 0.956, 14.095], [1.599, 0.959, 10.961], [-1.589, 4.597, 11.568], [-1.618, 4.581, 13.541], [0.035, 3.665, 14.079], [0.001, 3.641, 10.941], [3.191, 1.839, 11.54], [3.198, 1.878, 13.437], [4.781, 0.925, 14.105], [4.776, 0.965, 10.945], [1.6, 4.602, 11.531], [1.638, 4.589, 13.476], [3.167, 3.662, 14.086], [3.192, 3.637, 10.934], [0.004, 1.862, 16.649], [-0.108, 1.929, 18.533], [1.589, 0.954, 19.293], [1.604, 1.076, 16.057], [-0.018, 1.828, 21.899], [-0.04, 1.836, 23.815], [1.557, 0.937, 24.45], [1.479, 0.885, 21.404], [-1.58, 4.577, 16.655], [-1.568, 4.455, 18.765], [0.019, 3.659, 19.277], [0.149, 3.607, 16.009], [-1.594, 4.563, 21.902], [-1.607, 4.58, 23.907], [0.012, 3.663, 24.417], [0.016, 3.617, 21.217], [3.202, 1.865, 16.656], [3.318, 1.923, 18.563], [4.804, 0.93, 19.184], [4.783, 0.917, 16.089], [3.245, 1.841, 21.918], [3.186, 1.835, 24.032], [4.777, 0.907, 24.493], [4.923, 0.888, 21.093], [1.605, 4.579, 16.663], [1.598, 4.589, 18.607], [3.188, 3.684, 19.248], [3.059, 3.605, 15.967], [1.604, 4.607, 21.839], [1.583, 4.608, 23.823], [3.143, 3.682, 24.471], [3.179, 3.773, 21.131], [-0.02, 1.858, 26.967], [-0.137, 1.922, 28.858], [1.583, 0.967, 29.602], [1.564, 1.062, 26.345], [-1.592, 4.577, 26.994], [-1.6, 4.457, 29.102], [-0.004, 3.657, 29.587], [0.131, 3.607, 26.296], [3.175, 1.856, 26.936], [3.296, 1.917, 28.837], [4.759, 0.941, 29.522], [4.773, 0.903, 26.394], [1.576, 4.584, 27.006], [1.575, 4.594, 28.949], [3.162, 3.653, 29.571], [3.032, 3.628, 26.334]]}, "run_times": ["r²SCAN+rVV10 relaxation of a strained layer in VASP, 2 runs (32 atoms): 1,610 to 2,095 s each on 16 vCPUs (Intel Xeon).", "r²SCAN and HSE06 levels of a strained layer in VASP, 2 runs (32 atoms): 998 to 1,889 s each on 16 vCPUs (AMD EPYC).", "r²SCAN levels of a strained layer, without and with spin–orbit coupling, in VASP, 2 runs (32 atoms): 439 to 968 s each on 16 vCPUs (AMD EPYC, Intel Xeon).", "r²SCAN relaxation of the superlattice in VASP, 2 runs (96 atoms): 2,176 to 3,197 s each on 60 vCPUs (AMD EPYC)."]}